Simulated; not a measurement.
{"molecule": "AlMe(OMe)", "what": "The cross section and rate for the ionisation of methoxo(methyl)aluminium by electrons, with its polarisability, in the gas", "formula": "C2H6AlO", "ligands": {"Me": "methyl", "OMe": "methoxo"}, "about": "Each species is calculated as one molecule in vacuum, in its lowest form found. Molecules are chosen to fill series, and some have never been made.", "series": ["The ions of MMe(OMe), in the gas", "The ions of Al(OMe)X, in the gas", "The ions of AlMeX, in the gas", "The ions of AlMeₙ(OMe), in the gas", "The ions of AlMe₂₋ₙ(OMe)ₙ, in the gas", "The ions of AlMe(OMe)ₙ, in the gas"], "method": {"structure": "The lowest form found of the neutral, a doublet, from starts that the learned potential OrbMol-v2 proposed. It was relaxed in ωB97X-D3(BJ), in PySCF.", "cross_section": "The binary-encounter-Bethe (BEB) model of Kim and Rudd (Phys. Rev. A 50, 3954), a formula with no fitted constant, on the binding and kinetic energies of Hartree–Fock orbitals from PySCF 2.15.1. Those are in def2-TZVP. The level with the largest share (97%) of the orbital that ωB97X-D3(BJ)'s ion lacks is moved to ωB97M-V's vertical ionisation energy, as is any that lies above that, and the others keep Hartree–Fock's energies, which are often too deep. The rates depend strongly on those levels, so they're rougher than the peak. It's the total over all the ions that a collision gives, but leaves out excitation followed by autoionisation. Orbitals of like energies are listed together. Atoms beyond Ne have that basis uncontracted, and SBKJC core potentials, after Huo and Kim (Chem. Phys. Lett. 319, 576). Ionisation from those cores is left out.", "on_G₀W₀'s_levels": "The same sum, on ωB97X-D3(BJ)'s orbitals in that basis, with their binding energies from PySCF's G₀W₀ (density-fitted, by analytic continuation), and with no level moved. Each estimates a band of the photoelectron spectrum, without spin–orbit coupling, though beyond about 20 eV a real band often breaks up into satellites. Levels that DFT puts deeper than 40 eV only keep DFT's energies, and are marked so. A level's make-up is Löwdin's, in the free atoms' orbitals. Each spin has levels of its own, which only roughly stand for the ion's multiplets.", "dipole_and_polarisability": "ωB97M-V without its VV10 term, in PySCF, with all electrons in x2c-TZVPPall and diffuse functions. The polarisability is the electronic part alone, from the dipole in small static fields."}, "checks_against_measurements": ["On 13 measured peak cross sections of main-group molecules (etchants, CO2 and halides of Si, Ga, Ge and Sn), BEB on Hartree–Fock's levels is off by a mean of 1.54 Å² (20.6%), and it misses the limits that were set beforehand (20% in values, 50% in their differences, and 85% of those with the right sign). Its mean signed error is -9.8%, and its largest is 3.71 Å². Its differences between related molecules are 38% off, and 10 of the 11 that are clearly not zero have the right sign. On those 13, BEB on G₀W₀'s levels is off by 22.7%, and misses the limits too. On 7 more (alcohols, oxides of nitrogen and C2H2), which are too few to judge, the two are off by 12.5% and 20.6%, or 16.1% and 19.5% with a rough value for SiMe4.", "The rates, and the cross sections away from the peak, aren't checked.", "On 240 measured photoelectron bands up to 20 eV, of 50 small closed-shell molecules with no metal (matched in order), G₀W₀ is off by a mean of 0.24 eV (1.6%) and at most 1.0 eV, which passes the limit of 3% that was set beforehand. On 58 measured first bands of closed shells, many with heavy atoms, G₀W₀ is off by a mean of 0.15 eV (1.3%) and at most 0.5 eV, which passes the limit of 3% that was set beforehand. Radicals' aren't checked.", "On 16 measured polarisabilities (of hydrides, halides, three metallocenes and OsO4), ωB97M-V is off by a mean of 0.31 Å³ (3.6%), which passes the limit of 6% that was set beforehand, as do its trends. It had no case like this one, so this counts as unchecked."], "vertical_ionisation_energy_eV": {"ωB97M-V": 7.16, "PBE0-D3(BJ)": 7.35, "r²SCAN-D4": 7.35, "B2GP-PLYP-D3(BJ)": 7.24, "CCSD(T)": 7.27}, "Hartree–Fock_orbitals_[binding_eV,kinetic_eV,electrons]": [[8.0, 16.8, 1, "moved to the ionisation energy"], [11.4, 25.4, 1], [11.9, 49.7, 2], [12.2, 48.2, 1], [12.3, 39.9, 1], [12.8, 32.3, 1], [14.7, 25.2, 4], [16.4, 39.4, 2], [16.6, 33.6, 2], [17.4, 41.7, 2], [24.7, 38.3, 3], [25.1, 33.1, 1], [35.7, 69.7, 2], [305.5, 436.0, 4], [558.5, 794.4, 2]], "BEB_cross_section_Å²": {"8 eV": 0.181, "10 eV": 0.606, "12 eV": 0.993, "15 eV": 2.05, "20 eV": 4.32, "30 eV": 7.54, "50 eV": 10.1, "70 eV": 10.5, "100 eV": 10.1, "200 eV": 7.96, "500 eV": 4.64, "1000 eV": 2.8}, "its_peak": {"eV": 71, "Å²": 10.5}, "BEB_rate_coefficient_for_Maxwellian_electrons_m³_per_s": {"kT = 2 eV": {"value": 6.8e-16, "with_the_methods'_highest_and_lowest_ionisation_energies": [6e-16, 6.8e-16]}, "kT = 3 eV": {"value": 3.6e-15, "with_the_methods'_highest_and_lowest_ionisation_energies": [3.3e-15, 3.6e-15]}, "kT = 5 eV": {"value": 1.8e-14, "with_the_methods'_highest_and_lowest_ionisation_energies": [1.7e-14, 1.8e-14]}, "kT = 10 eV": {"value": 8e-14, "with_the_methods'_highest_and_lowest_ionisation_energies": [7.8e-14, 8e-14]}}, "on_G₀W₀'s_levels": {"G₀W₀_levels_[binding_eV,kinetic_eV,electrons,make-up]": [[7.6, 19.2, 1, "36% Al 3p, 35% Al 3s"], [10.8, 50.1, 3, "64% O 2p"], [11.2, 30.0, 1, "53% C 2p"], [11.2, 48.7, 1, "57% O 2p, 20% C 2p"], [11.9, 26.9, 1, "56% C 2p, 20% Al 3s"], [14.0, 25.7, 4, "58% C 2p, 37% H 1s"], [15.3, 36.8, 2, "44% C 2p, 30% O 2p"], [15.4, 32.4, 2, "49% C 2p, 24% H 1s"], [16.2, 42.6, 2, "48% O 2p, 28% C 2p"], [22.1, 34.0, 2, "49% C 2s, 37% H 1s"], [22.1, 42.7, 2, "40% C 2s, 34% H 1s"], [30.3, 69.8, 2, "66% O 2s"], [279.6, 435.5, 4, "99% C 1s", "DFT's"], [522.2, 793.8, 2, "100% O 1s", "DFT's"]], "BEB_cross_section_Å²": {"8 eV": 0.0681, "10 eV": 0.418, "12 eV": 0.94, "15 eV": 2.21, "20 eV": 4.82, "30 eV": 8.35, "50 eV": 11.0, "70 eV": 11.5, "100 eV": 11.1, "200 eV": 8.64, "500 eV": 5.02, "1000 eV": 3.03}, "its_peak": {"eV": 70, "Å²": 11.5}, "BEB_rate_coefficient_for_Maxwellian_electrons_m³_per_s": {"kT = 2 eV": 5.6e-16, "kT = 3 eV": 3.4e-15, "kT = 5 eV": 1.9e-14, "kT = 10 eV": 8.7e-14}, "agreement": "Its first level, at 7.60 eV, is 6% above ωB97M-V's vertical ionisation energy. Its peak is 9% above that on Hartree–Fock's levels, and its rate at kT = 3 eV is 4% below theirs."}, "in_ωB97M-V": {"dipole_moment_D": 0.57, "mean_polarisability_Å³": 10.6}, "atoms_in_ωB97X-D3(BJ)_Å": "Al 0.000 0.000 0.000; C 1.637 -0.181 -1.077; H 2.304 0.662 -0.873; H 2.160 -1.110 -0.833; H 1.410 -0.204 -2.146; C -0.865 1.785 2.103; O 0.011 1.257 1.141; H -1.813 1.235 2.149; H -0.400 1.749 3.094; H -1.088 2.832 1.870", "run_times": ["ωB97X-D3(BJ) relaxations of a neutral species, with its vibrations, and its single points in four functionals and with spin–orbit coupling, and its ions at that structure, its Hartree–Fock orbitals and its dipole in small fields, in PySCF (10 atoms): 489 s on 4 vCPUs (AMD EPYC).", "ωB97X-D3(BJ) single points of a neutral and its cation, with the neutral's Hartree–Fock orbitals and G0W0 levels, in PySCF (10 atoms): 43 s on 4 vCPUs (Intel Xeon)."]}